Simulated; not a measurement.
{"formula": "Na2AcOsO6", "space_group": "P2_1/c", "property": "electric field gradients and quadrupole couplings", "method": {"name": "r²SCAN", "program": "dft", "known_error": "These runs use the DFT code's usual PAW data, as the ground state did."}, "notes": ["The gradients are for atoms at rest. Vzz is the tensor's principal value of largest size. A coupling is the size of eQVzz/h, for the isotope's tabulated quadrupole moment Q (Stone, IAEA, INDC(NDS)-0833, 2021). A site's number counts its element's sites in the structure's order.", "Spin–orbit coupling is left out, which can move the gradients at and beside Os. In our tests it moved some heavy elements' by next to nothing, and Bi's in Bi₂Se₃ by over half.", "We haven't compared a gradient at Ac and Os with measurement, so the known error doesn't cover it.", "The gradients are those of the magnetic state, whose order, uneven filling of the orbitals or slight distortion can give a site a gradient or an asymmetry that the structure's symmetry forbids. Where it makes a site's atoms differ, the largest is given. An NQR line leaves out the hyperfine field of that order, which would split it.", "The gradient at Os depends on how its open d shell is filled, which spin–orbit coupling, left out here, can change. In our tests on four salts of Fe with nearly degenerate d orbitals, the splittings were mostly 1.6 to 3 times too large.", "The remaining notes are on the crystal's structure and ground state.", "Without a U, r²SCAN can turn an insulating oxide or halide with moments into a metal.", "The magnetic orders were compared without spin–orbit coupling, which is strong on Os, and can change which is lowest.", "r²SCAN can give a metal moments that are too large, or that the real one lacks, and can choose the wrong order."], "caution": "Some of these results are doubtful; see the notes after them.", "structure": {"cell": {"a": 5.649, "b": 5.979, "c": 9.938, "beta": 124.25}, "sites": [["Na", "4e", 0.2279, 0.0411, 0.7311], ["Ac", "2a", 0, 0, 0], ["Os", "2d", 0.5, 0, 0.5], ["O", "4e", 0.1783, 0.1556, 0.4617], ["O", "4e", 0.2789, 0.7384, 0.4213], ["O", "4e", 0.3947, 0.0734, 0.2874]], "relaxed_in": "r²SCAN", "starting_structure": "a calculated one from the Alexandria database"}, "values": {"sites": {"Na": {"Vzz_1e21_V_per_m2": -0.93, "asymmetry": 0.38, "isotope": "23Na", "quadrupole_coupling_size_MHz": 2.33, "highest_NQR_line_MHz": 1.19}, "Ac": {"Vzz_1e21_V_per_m2": -36.6, "asymmetry": 0.61}, "Os": {"Vzz_1e21_V_per_m2": 10.8, "asymmetry": 0.67, "Vzz_axis": "towards a neighbouring O", "isotope": "189Os", "quadrupole_coupling_size_MHz": 225, "highest_NQR_line_MHz": 121}, "O1": {"Vzz_1e21_V_per_m2": 3.35, "asymmetry": 0.24, "isotope": "17O", "quadrupole_coupling_size_MHz": 2.08, "highest_NQR_line_MHz": 0.616}, "O2": {"Vzz_1e21_V_per_m2": 2.89, "asymmetry": 0.29, "isotope": "17O", "quadrupole_coupling_size_MHz": 1.79, "highest_NQR_line_MHz": 0.528}, "O3": {"Vzz_1e21_V_per_m2": 4.01, "asymmetry": 0.46, "isotope": "17O", "quadrupole_coupling_size_MHz": 2.49, "highest_NQR_line_MHz": 0.717}}}, "ground_state": {"method": "r²SCAN", "program": "dft", "energy_above_hull_meV_per_atom": 63, "magnetic_order": "ferromagnetic", "kind_of_order_is_decided_in_this_method": false}, "notes_on_the_results": {"notes": ["By Löwdin's projections in the DFT code, Os's d orbitals hold 5.45 electrons, and dxy + dx²−y² − (dxz + dyz)/2 − dz² is +0.15, with z along the axis of Vzz. These counts move charge from anions to cations, so they compare only between sites with like neighbours, and to about 0.03 electron. A positive imbalance makes Vzz more positive, but uneven p orbitals, which aren't counted, often outweigh it.", "At Na, Ac, O1, O2 and O3, a coarser mesh of k-points may change the gradient by up to a quarter, or by 0.04 × 10²¹ V/m² where it is small.", "The remaining notes are on the crystal's structure and ground state.", "The magnetic order is undecided, since the lowest states are too close to rank with confidence."]}, "run_times": {"this_property": ["r²SCAN single point with electric field gradients (20 atoms, 672 k-points, spin-polarised): 3.0 min on 16 vCPUs (Intel Xeon).", "r²SCAN single point with electric field gradients on a coarser k-mesh as a check (20 atoms, 336 k-points, spin-polarised): 1.7 min on 16 vCPUs (Intel Xeon).", "r²SCAN single point (20 atoms, 336 k-points, spin-polarised): 2.1 min on 16 vCPUs (Intel Xeon).", "Together these used 1.8 vCPU-hours."]}}